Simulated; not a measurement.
{"formula": "CuMnTe4O10", "space_group": "P4_2/nbc", "property": "effective masses", "method": {"name": "r²SCAN+U without spin–orbit coupling or phonons, as the bare bands' conductivity masses, averaged over each edge's carriers at 300 K", "program": "The DFT code and BoltzTraP2 26.3.1"}, "notes": ["A carrier's mass is the harmonic mean over directions.", "The distance to the next band is the least at one k-point, among the states within 0.1 eV of the edge.", "The moments are held in their order, which a real crystal may have lost at 300 K. Another order, even of nearly the same energy, can halve or double a heavy mass.", "Values are capped at 50 mₑ. A heavier mass is only rough, and the interpolation's noise can make it far too light.", "These masses can depend strongly on the U, and with the same U two codes differed by a quarter in one of our tests. Real carriers in such a crystal may hop as small polarons, which are left out.", "The remaining notes are on the crystal's structure and ground state.", "r²SCAN+U can choose the wrong magnetic order, or give one to a crystal that really has none."], "caution": "Some of these results are doubtful; see the notes after them.", "structure": {"origin_choice": 2, "cell": {"a": 8.799, "c": 12.725}, "sites": [["Cu", "4c", 0.25, 0.25, 0.25], ["Mn", "4a", 0.25, 0.25, 0], ["Te", "16k", 0.0378, 0.5703, 0.1174], ["O", "8j", 0.5477, 0.5477, 0.25], ["O", "16k", 0.0215, 0.1214, 0.9515], ["O", "16k", 0.1152, 0.1705, 0.3619]], "relaxed_in": "r²SCAN+U (U = 1.7 eV on Mn)", "starting_structure": "a calculated one from the Materials Project"}, "values": {"electron_mass_mₑ": 37, "electron_masses_by_direction_mₑ": {"in the ab plane": "over 50", "along c": 20}, "electron_density_of_states_mass_mₑ": 9.5, "effective_density_of_conduction_states_at_300_K_per_cm3": 7.3e+20, "conduction_bottom_at": "A", "distance_to_the_next_conduction_band_of_its_spin_eV": 0.0, "hole_mass_mₑ": 11, "hole_masses_by_direction_mₑ": {"in the ab plane": 21, "along c": 5.4}, "hole_density_of_states_mass_mₑ": 11, "effective_density_of_valence_states_at_300_K_per_cm3": 8.8e+20, "valence_top_at": "R", "distance_to_the_next_valence_band_of_its_spin_eV": 0.0}, "ground_state": {"method": "r²SCAN+U", "program": "dft", "energy_above_hull_meV_per_atom": 0, "magnetic_order": "antiferromagnetic", "kind_of_order_is_decided_in_this_method": false}, "notes_on_the_results": {"notes": ["Electrons, whose edge lies at A: 66 mₑ in the ab plane and 19.7 along c, with a harmonic mean of 37.0. Their density-of-states mass, with all bands and valleys, is 9.46 mₑ. At the edge's own wavevector, the next band of its spin lies 0.07 eV higher. Among the states within 0.1 eV of the edge, that vertical distance falls to zero.", "The valence band comes within 0.02 eV of its top at A too.", "The gap of these bands, 1.46 eV, is well under HSE06's, 3.33, but HSE06 can overstate the gaps of such compounds, so either may be the nearer.", "The remaining notes are on the crystal's structure and ground state.", "The magnetic order is undecided, since the lowest states are too close to rank with confidence.", "The crystal has moments on Cu, which has no U, and in our tests on such compounds the gap in r²SCAN+U was typically a third of HSE06's."], "on_the_method": {"known_error": "We have no test on magnets or on bands as narrow as its electrons' and holes', whose masses depend strongly on the functional and the U, and whose real carriers often hop as small polarons."}}, "run_times": {"this_property": ["r²SCAN+U single point with band energies, 7 runs (64 atoms, 36 k-points, spin-polarised): from 71 s (bands at 15 k-points) to 10 min (bands at 160 k-points) on 16 vCPUs (AMD EPYC), summing to 50 min.", "BoltzTraP2, band interpolation and Boltzmann transport (64 atoms, 16 bands, 127 irreducible k-points): 5 s on 4 vCPUs (Intel Xeon).", "Together these used 13 vCPU-hours."]}}